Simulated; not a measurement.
{"formula": "Sc(H2PO4)3", "space_group": "R3c", "property": "elastic stiffness", "method": {"name": "r²SCAN, from the stresses under strains of about 1% with the atoms relaxed, at 0 K", "program": "dft", "known_error": "In our tests of r²SCAN on semiconductors and insulators without moments, the bulk modulus was typically 6% from the measured one (167 crystals), and the shear modulus 4%, mostly too high (57)."}, "notes": ["The constants are the independent ones, in Voigt's notation, with x along a and y in the plane of a and b.", "The first three moduli are a polycrystal's, as Hill's means of Reuss's and Voigt's bounds, and they give the sound speeds and the Debye temperature. The hydrostatic bulk modulus is a single crystal's, in the limit of zero pressure. The minimum conductivity is Cahill's estimate of what vibrations alone would carry in the same solid fully disordered, at high temperature, and isn't the crystal's.", "An elastically stable crystal can still have unstable vibrations.", "The remaining notes are on the crystal's structure and ground state.", "The gap in r²SCAN is typically 20 to 30% too narrow, by our tests."], "structure": {"cell": {"a": 8.3, "c": 26.02}, "sites": [["Sc", "6a", 0, 0, -0.0006], ["H", "18b", -0.0162, 0.4967, 0.019], ["H", "18b", 0.0526, 0.2615, 0.7622], ["P", "18b", 0.0105, 0.3314, 0.5836], ["O", "18b", 0.0327, 0.5022, 0.9498], ["O", "18b", 0.0541, 0.2285, 0.544], ["O", "18b", 0.1604, 0.4371, 0.622], ["O", "18b", 0.1798, 0.3813, 0.8889]], "relaxed_in": "r²SCAN", "starting_structure": "a calculated one from the Materials Project"}, "values": {"bulk_modulus_GPa": 51.2, "shear_modulus_GPa": 26.2, "young_modulus_GPa": 67.0, "poisson_ratio": 0.28, "elastically_stable": true, "elastic_constants_GPa": {"C11": 71.4, "C12": 31.9, "C13": 41.7, "C33": 96.3, "C44": 38.8, "C14": -2.9}, "density_g_per_cm3": 2.16, "hydrostatic_bulk_modulus_GPa": 50.1, "bulk_modulus_bounds_GPa": [50.1, 52.2], "shear_modulus_bounds_GPa": [24.6, 27.7], "universal_anisotropy_index": 0.68, "bulk_over_shear_modulus": 1.96, "young_moduli_along_x_y_z_GPa": [49.4, 49.4, 62.6], "linear_compressibilities_along_x_y_z_per_TPa": [8.44, 8.44, 3.08], "longitudinal_sound_speed_km_per_s": 6.32, "transverse_sound_speed_km_per_s": 3.48, "mean_sound_speed_km_per_s": 3.88, "debye_temperature_K": 508, "minimum_lattice_thermal_conductivity_W_per_m_K": 1.4}, "ground_state": {"method": "r²SCAN", "program": "dft", "energy_above_hull_meV_per_atom": 0, "magnetic_order": "none"}, "run_times": {"this_property": ["r²SCAN relaxation in a fixed cell for the elastic constants, 5 runs (44 atoms, 50 k-points): from 22 s (4 steps) to 62 s (7 steps) on 16 vCPUs (AMD EPYC), summing to 4.4 min."]}}